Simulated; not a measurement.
{"material": "amorphous La₅₇Hf₂₂Zr₁₆Si₅ oxynitride with 16% N", "family": "amorphous high-κ oxides", "design": {"base": "La", "second": "Si", "second_percent": 5, "third": "Hf", "third_percent": 22, "fourth": "Zr", "fourth_percent": 16, "nitrogen": 16}, "nominal_atomic_percent": {"Hf": 8.5, "La": 22.03, "N": 9.82, "O": 51.54, "Si": 1.93, "Zr": 6.18}, "method": "One cell of this glass, which learned potentials quenched from the melt and DFT then relaxed. One cell's values scatter about the glass's. Springs kept the hot anions from pairing. So fast a quench leaves more disorder than a real glass has, and the composition may really crystallise or unmix. VASP then calculated the cells in r²SCAN+rVV10 at one k-point, without spin. A cell counts as relaxed if no force is over 0.15 eV/Å. A learned potential proposes how the ions follow a strain or a field, and directions in which it slides are pinned. That can leave one cell's modulus a fifth too high. The moduli are Voigt's averages, an upper bound. Neighbours are counted within 1.32 times the cation's usual distance to its three nearest anions, and their means are over the cations. The mean bond length averages each kind of bond's median. The formation energy is from the elements' crystals and molecules, whose runs had their own cutoff and k-meshes, with no correction. The electrons' responses are plain r²SCAN's. The spectrum is of independent electrons on a finer mesh, with the empty bands raised by HSE06's shift. Tauc's line is fitted where α is 30,000 to 200,000 per cm, and no gap is given where it ends well below the cells' lowest transitions. The index is at 633 nm, from ε∞ in a finite field, with that spectrum's dispersion.", "check_against_measurements": {"summary": "Against measurements on dense films and bulk glasses of oxides and oxynitrides, this method's mean error, and its root-mean-square error in a change, were: density 1% low and 5% (45 cases); Young's modulus 18% low and 21% (29 cases); index 1% high and 3% (34 cases); dielectric constant κ 3% low and 37% (76 cases); Tauc gap 13% low and 23% (31 cases, and 1 with no value). Over amorphous materials of all sorts, they were 1% high and 2% for 50 bond lengths, and 1% high and 13% for 53 coordination numbers. No formation energy or thermal conductivity was compared.", "properties": {"density": {"bar": "met", "least_change_taken_as_resolved": "12%"}, "Young's modulus": {"bar": "missed, with an error in a change of 21% (23% among films), against a bar of 11% and 64% for predicting no change", "least_change_taken_as_resolved": "26%"}, "refractive index": {"bar": "missed, with an error in a change of 4.1% among films, against a bar of 3.5% and 19% for predicting no change", "least_change_taken_as_resolved": "7%"}, "dielectric constant κ": {"bar": "missed, with an error in a change of 37% (45% among films), against a bar of 15% and 90% for predicting no change", "least_change_taken_as_resolved": "57%"}, "Tauc gap": {"bar": "missed, with an error in a change of 23%, against a bar of 9% and 39% for predicting no change", "least_change_taken_as_resolved": "26%"}, "mean bond length": {"bar": "missed, with an error in a change of 2.7% among films, against a bar of 2% and 22% for predicting no change", "least_change_taken_as_resolved": "4%"}, "mean coordination number": {"bar": "missed, with an error in a change of 13% (15% among films), against a bar of 10% and 69% for predicting no change", "least_change_taken_as_resolved": "17%"}}}, "known_limit": "In the comparison with measurements, five of nine films with much La or Zr had a calculated κ of 1.6 to 1.8 times the measured one, though two of LaLuO₃ had a third too little. So a rise in κ that comes from adding either may not be real.", "atoms_in_the_cell": {"Hf": 8, "La": 21, "N": 9, "O": 50, "Si": 2, "Zr": 6}, "density_g_per_cm3": 6.584, "youngs_modulus_gpa": 98.996, "mean_coordination": 6.216, "mean_bond_length_angstrom": 2.34, "formation_energy_ev_per_atom": -3.352, "bulk_modulus_gpa": 79.193, "shear_modulus_gpa": 38.321, "failures": [], "structure_from_the_learned_potential": {"cubic_cell_side_angstrom": 11.417, "positions_angstrom": {"Hf": [[3.412, 2.397, 4.187], [10.908, 9.737, 7.691], [6.03, 2.018, 5.538], [4.959, 3.559, 8.699], [5.849, 0.261, 10.62], [2.414, 7.898, 5.848], [8.554, 7.457, 5.86], [6.83, 6.31, 2.784]], "La": [[2.827, 9.014, 9.036], [0.681, 8.399, 0.464], [10.367, 10.227, 3.448], [8.048, 1.718, 2.774], [10.072, 5.32, 0.96], [6.748, 6.117, 9.906], [5.533, 9.594, 4.637], [2.878, 5.845, 3.095], [2.063, 5.218, 10.286], [7.892, 9.054, 0.923], [4.827, 3.259, 1.119], [8.539, 4.198, 6.362], [0.936, 2.614, 1.574], [4.414, 8.315, 0.844], [10.345, 11.309, 10.641], [1.678, 4.58, 6.673], [5.418, 6.077, 6.396], [1.835, 0.006, 6.059], [7.566, 9.306, 8.68], [10.113, 6.617, 8.854], [9.154, 1.0, 6.66]], "N": [[4.983, 5.577, 8.514], [3.947, 1.234, 5.719], [7.945, 2.275, 5.015], [2.912, 3.309, 8.849], [1.36, 6.409, 4.924], [11.005, 4.216, 3.383], [2.744, 0.078, 8.269], [5.969, 3.854, 10.494], [9.545, 8.406, 7.336]], "O": [[6.765, 8.381, 6.131], [8.964, 2.742, 8.249], [8.21, 6.688, 1.461], [6.479, 0.145, 6.316], [2.388, 8.085, 2.332], [7.986, 3.837, 1.434], [3.075, 1.727, 2.264], [5.432, 2.432, 3.585], [0.141, 4.676, 8.442], [4.095, 7.459, 4.789], [10.155, 9.778, 1.042], [9.601, 2.033, 11.035], [5.096, 10.623, 0.721], [3.722, 10.236, 2.919], [0.229, 9.427, 9.586], [9.996, 5.916, 5.926], [1.275, 10.51, 2.216], [2.639, 4.317, 1.201], [9.435, 10.929, 8.485], [7.379, 5.923, 4.675], [5.139, 5.546, 2.104], [6.707, 1.584, 0.544], [6.253, 8.185, 2.727], [2.682, 9.834, 11.282], [3.431, 4.28, 4.839], [10.489, 1.51, 3.421], [6.13, 8.067, 10.92], [1.36, 9.173, 7.116], [2.834, 7.302, 10.782], [8.669, 7.919, 10.094], [2.574, 6.679, 7.422], [0.232, 1.538, 9.0], [3.939, 1.299, 11.029], [0.022, 6.507, 10.759], [5.263, 10.194, 9.124], [9.647, 8.035, 4.252], [1.661, 9.454, 4.54], [0.289, 3.768, 11.129], [10.699, 2.862, 5.882], [7.766, 6.196, 7.549], [10.88, 10.976, 6.005], [1.371, 0.907, 0.054], [8.239, 10.806, 3.007], [1.342, 2.306, 4.427], [5.601, 1.417, 8.817], [7.672, 10.749, 10.604], [11.284, 6.879, 2.197], [3.956, 9.711, 6.456], [5.965, 3.583, 6.783], [9.013, 4.708, 10.22]], "Si": [[11.125, 2.772, 4.312], [2.267, 9.535, 3.056]], "Zr": [[10.967, 6.26, 4.107], [10.576, 3.176, 9.447], [2.253, 1.503, 9.584], [3.106, 11.411, 1.018], [4.71, 11.413, 7.563], [7.81, 3.107, 11.032]]}}, "structure_relaxed_by_dft": {"cubic_cell_side_angstrom": 11.4, "positions_angstrom": {"Hf": [[3.422, 2.417, 4.191], [10.891, 9.742, 7.685], [6.05, 1.977, 5.497], [4.949, 3.529, 8.644], [5.838, 0.279, 10.617], [2.407, 7.875, 5.881], [8.547, 7.432, 5.847], [6.914, 6.11, 2.664]], "La": [[2.858, 8.995, 9.028], [0.7, 8.44, 0.452], [10.368, 10.215, 3.46], [8.064, 1.711, 2.756], [10.145, 5.343, 0.973], [6.731, 6.129, 9.804], [5.551, 9.491, 4.586], [2.863, 5.842, 3.086], [2.064, 5.223, 10.246], [7.879, 9.024, 0.942], [4.803, 3.275, 1.153], [8.556, 4.192, 6.326], [0.934, 2.565, 1.571], [4.446, 8.261, 0.861], [10.247, 11.326, 10.633], [1.618, 4.563, 6.645], [5.396, 5.986, 6.274], [1.86, 11.37, 6.021], [7.542, 9.311, 8.66], [10.113, 6.649, 8.852], [9.142, 0.988, 6.653]], "N": [[4.971, 5.54, 8.418], [3.951, 1.248, 5.715], [7.957, 2.258, 4.978], [2.886, 3.299, 8.807], [1.366, 6.378, 4.94], [10.936, 4.228, 3.368], [2.723, 0.089, 8.241], [5.936, 3.865, 10.45], [9.523, 8.416, 7.312]], "O": [[6.747, 8.324, 6.127], [8.947, 2.748, 8.222], [8.327, 6.732, 1.447], [6.478, 0.109, 6.296], [2.419, 8.064, 2.316], [7.669, 4.068, 1.568], [3.077, 1.692, 2.282], [5.434, 2.437, 3.573], [0.09, 4.655, 8.438], [4.069, 7.438, 4.785], [10.143, 9.801, 1.053], [9.525, 2.104, 11.158], [5.11, 10.603, 0.735], [3.733, 10.208, 2.954], [0.195, 9.412, 9.582], [10.013, 5.923, 5.926], [1.288, 10.476, 2.217], [2.612, 4.294, 1.232], [9.4, 10.917, 8.467], [7.398, 5.86, 4.604], [5.093, 5.578, 2.039], [6.68, 1.628, 0.565], [6.299, 8.045, 2.695], [2.704, 9.803, 11.262], [3.48, 4.3, 4.876], [10.508, 1.507, 3.393], [6.109, 8.054, 10.845], [1.353, 9.163, 7.117], [2.857, 7.276, 10.769], [8.65, 7.928, 10.068], [2.51, 6.662, 7.465], [0.169, 1.526, 9.035], [3.926, 1.292, 11.011], [0.041, 6.515, 10.758], [5.227, 10.191, 9.118], [9.652, 8.043, 4.251], [1.628, 9.386, 4.535], [0.3, 3.763, 11.118], [10.698, 2.858, 5.873], [7.789, 6.171, 7.515], [10.878, 10.97, 5.991], [1.359, 0.866, 0.068], [8.215, 10.817, 3.049], [1.356, 2.371, 4.413], [5.594, 1.411, 8.799], [7.665, 10.762, 10.603], [11.353, 6.886, 2.206], [3.929, 9.683, 6.439], [5.985, 3.526, 6.752], [8.978, 4.722, 10.245]], "Si": [[11.109, 2.787, 4.295], [2.276, 9.498, 3.066]], "Zr": [[10.96, 6.274, 4.104], [10.515, 3.185, 9.469], [2.217, 1.498, 9.572], [3.121, 11.376, 1.029], [4.706, 11.397, 7.534], [7.74, 3.229, 11.133]]}}, "run_times": ["melt and quench on the learned potential PET-MAD-S 1.6 (with VASP's single points, to correct its pressure), 6 runs (96 to 101 atoms): 6,583 to 8,372 s each on 4 vCPUs (AMD EPYC).", "r²SCAN+rVV10 relaxation in VASP, 6 runs (96 to 101 atoms): 596 to 3,180 s each on 16 vCPUs (AMD EPYC, Intel Xeon).", "r²SCAN response to a field in VASP, 4 runs (98 to 101 atoms): 2,657 to 7,545 s each on 16 vCPUs (AMD EPYC, Intel Xeon).", "r²SCAN response to a field in VASP (again, by damped steps, as the Born charges had missed their sum rule) (101 atoms): 7,464 s on 16 vCPUs (AMD EPYC).", "r²SCAN+rVV10 force constants in VASP, 4 runs (98 to 101 atoms): 1,227 to 3,517 s each on 16 vCPUs (AMD EPYC, Intel Xeon).", "r²SCAN+rVV10 elastic constants in VASP, 6 runs (96 to 101 atoms): 1,366 to 4,557 s each on 16 vCPUs (AMD EPYC, Intel Xeon).", "HSE06 levels in VASP, 4 runs (98 to 101 atoms): 406 to 693 s each on 16 vCPUs (AMD EPYC, Intel Xeon).", "r²SCAN optical spectrum in VASP, 4 runs (98 to 101 atoms): 1,488 to 2,126 s each on 16 vCPUs (AMD EPYC, Intel Xeon)."]}